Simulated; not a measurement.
{"formula": "V4O5F7", "space_group": "P1", "property": "refractive index and optical absorption", "method": {"name": "r²SCAN+U by independent particles, moved to HSE06's gap, without excitons, local fields, phonons or spin–orbit coupling", "program": "dft", "known_error": "We have no test on magnets, and in our tests on 54 other crystals with direct gaps over 1.2 eV, it missed the refractive index measured below the gap by 3% on average."}, "notes": ["In a magnet one shift for all transitions is crude, and those within an ion's own shell, which colour many such crystals, are missing.", "The onsets share the error of HSE06's gap. In our tests on seven magnetic oxides of Ti or V, HSE06's gap was 0.9 to 2.2 eV wider than the measured one.", "The remaining notes are on the crystal's structure and ground state.", "In our tests on five chlorides and bromides, the gap in r²SCAN with a U was up to 1.5 eV too narrow. We have tested no fluoride, whose gap may be several eV too narrow.", "r²SCAN+U can choose the wrong magnetic order, or give one to a crystal that really has none.", "A U can give moments to a compound with one d electron that really has none, as it does the metal SrVO₃, and VO₂, whose ions really pair."], "values": {"refractive_index_at_long_wavelengths": 2.0, "electronic_permittivity": 3.99, "refractive_index_at_589_nm": 2.12, "refractive_index_at_589_nm_by_polarisation": {"at 40° from b": 2.0, "at 42° from a": 2.11, "at 30° from c": 2.23}, "birefringence_at_long_wavelengths": 0.222, "birefringence_at_589_nm": 0.235, "abbe_number": 8.4, "onset_of_direct_absorption_at_1_per_μm_eV": 2.91, "onset_above_band_gap_eV": 0.06, "onset_of_direct_absorption_at_10_per_μm_eV": 3.05, "direct_absorption_at_589_nm_per_μm": 0, "efficiency_of_an_ideal_solar_cell_0.5_μm_thick_by_direct_absorption_percent": 5.7}, "structure": {"cell": {"a": 5.267, "b": 5.145, "c": 8.827, "alpha": 90.4, "beta": 106.15, "gamma": 118.83}, "sites": [["V", "1a", 0, 0, 0], ["V", "1a", -0.0049, 0.5227, 0.4942], ["V", "1a", 0.4493, 0.2273, 0.7436], ["V", "1a", 0.5204, 0.7647, 0.253], ["O", "1a", 0.2218, 0.9328, 0.6012], ["O", "1a", 0.2103, 0.5543, 0.3889], ["O", "1a", 0.2318, 0.0634, 0.8962], ["O", "1a", 0.7074, 0.9488, 0.1346], ["O", "1a", 0.7146, 0.6032, 0.3435], ["F", "1a", 0.2035, 0.4269, 0.0981], ["F", "1a", 0.2235, 0.9232, 0.1876], ["F", "1a", 0.2217, 0.4343, 0.684], ["F", "1a", 0.7257, 0.4729, 0.6373], ["F", "1a", 0.7094, 0.0847, 0.4292], ["F", "1a", 0.724, 0.0825, 0.84], ["F", "1a", 0.727, 0.5807, 0.9286]], "relaxed_in": "r²SCAN+U (U = 1 eV on V)", "starting_structure": "a calculated one from the Alexandria database"}, "ground_state": {"method": "r²SCAN+U", "program": "dft", "energy_above_hull_meV_per_atom": 10, "magnetic_order": "antiferromagnetic"}, "notes_on_the_results": {"notes": ["Every transition is moved up by 1.36 eV, which makes the least direct gap 2.87 eV, as in HSE06. The band gap in HSE06 is 2.84 eV, and without phonons nothing is absorbed between the two.", "The transition across r²SCAN+U's least direct gap is weak: its Kane energy 2|p|²/m is 0.01 eV, as a mean over polarisations. No transition at that point up to 3.0 eV higher has a mean Kane energy of 1 eV.", "Some polarisation reaches 1 per μm at 2.88 eV, and at 3.02 eV all of them do, a spread of 0.14 eV.", "Up to 10 eV, the mean ε₂, smoothed, has peaks of 3.9 at 3.5 eV, 2.4 at 4.9 eV, 5.3 at 6.1 eV and 3.9 at 6.9 eV.", "Sunlight (AM1.5G) offers 2.8 mA/cm² above the band gap of 2.84 eV, of which a film 500 nm thick on a mirror, with no reflection at its front, absorbs 2.4. With only the radiative loss of a perfect absorber with that gap, a film's efficiency would be 5.7%."]}, "run_times": {"this_property": ["HSE06 single point with band energies (32 atoms, 16 k-points, bands at 3 k-points, spin-polarised): 17 min on 16 vCPUs (AMD EPYC).", "r²SCAN+U single point with independent-particle optics, 2 runs (32 atoms, 128 k-points, spin-polarised): 8.9 min (1 k-point for the optics, 84 empty bands) and 2.2 h (129 empty bands) on 16 vCPUs.", "Together these used 42 vCPU-hours."]}}